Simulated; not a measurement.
{"formula": "Ho6Ni2Sn", "space_group": "Immm", "property": "surface energy and work function", "of": {"face": "(0 1 1)", "terminations": ["Sn, with Ho at 0.45 Å beneath it as cut", "Ho, with Ni at 0.57 Å beneath it as cut"]}, "method": {"name": "r²SCAN on a slab", "program": "our DFT code", "known_error": "In our r²SCAN tests, work functions were 0.2 eV too low on average and up to 0.7 (37 faces of 16 crystals), and five elements' mean surface energies within 21% of measurement; compounds' are untested."}, "notes": ["The slab has no spin, so any moment that Ni would take up at the face is left out.", "The surface stress is rough: in our test on one face of a metal, it went from 0.8 to 1.9 N/m with the mesh and the thickness.", "The cut breaks 21.8 Ho–Ho (3.38 to 3.66 Å), 9.4 Ho–Ni (2.85 to 3.18 Å), 9.4 Ho–Sn (3.34 to 3.61 Å) and 1.6 Ni–Ni (2.82 Å) bonds per nm², for the two new faces together.", "The slab's two sides differ, so its energy and stress are their means, and any pair of numbers is in the order of the terminations.", "The slab is bare and stoichiometric. A learned potential (PET-OMat) chose its cut and starting positions, from which r²SCAN relaxed it, with its middle held. A reconstruction may have been missed, and no other thickness was tried.", "The values leave out spin–orbit coupling.", "The remaining notes are on the crystal's structure and ground state.", "Ho is calculated as trivalent, with its 4f electrons held in the core, so their moment and levels are left out. Its PAW file is pslibrary's, regenerated with an added f projector that was set by agreement with VASP.", "The ground state's values with spin–orbit coupling are our DFT code's without it, plus the changes that VASP finds in r²SCAN, since our DFT code can't add it with our PAW files that hold 4f electrons in the core."], "values": {"mean_surface_energy_J_per_m2": 1.19, "work_function_eV": [3.56, 2.99], "mean_tensile_surface_stress_averaged_over_directions_N_per_m": 1.1, "outer_atoms_move_out_from_slab_middle_A": [{"Sn": -0.37}, {"Ho": 0.02}]}, "structure": {"cell": {"a": 9.222, "b": 9.633, "c": 10.031}, "sites": [["Ho", "8l", 0, 0.2939, 0.2296], ["Ho", "8m", 0.191, 0, 0.1737], ["Ho", "8n", 0.2949, 0.3189, 0], ["Ni", "4g", 0, 0.1464, 0], ["Ni", "4i", 0, 0, 0.3748], ["Sn", "2b", 0, 0.5, 0.5], ["Sn", "2d", 0.5, 0, 0.5]], "relaxed_in": "r²SCAN", "starting_structure": "a calculated one from the Materials Project", "slab": {"atoms": 36, "thickness_A": 13.9, "surface_cell": {"a": 8.34, "b": 8.34, "gamma": 112.9}}}, "ground_state": {"method": "r²SCAN", "program": "our DFT code", "energy_above_hull_meV_per_atom": 35, "magnetic_order_without_4f_moments": "none"}, "notes_on_the_results": {"notes": ["Another cut of this face gives 1.18 J/m².", "The remaining notes are on the crystal's structure and ground state.", "Its lanthanide's own metal may have a lower magnetic order or stacking than we have counted, which could raise the energy above the hull slightly.", "In r²SCAN the crystal came out without moments, but a metal with much Ho can have a lower state with weak 5d moments, as the element has. The crystal's height above the hull, if any, would then be slightly too high."]}, "run_times": {"this_property": ["The learned potential PET-OMat, first guess at the structure, which DFT may not use (18 atoms): 8 s on 4 vCPUs (Intel Xeon).", "The learned potential PET-OMat, screening and relaxations of candidate slabs, 4 runs (at most 112 atoms): from 1.7 min (1 face) to 7.6 min (13 faces) on 16 vCPUs (AMD EPYC), summing to 13 min.", "Our DFT code, r²SCAN relaxation in a fixed cell, 5 runs (cell with vacuum): from 1.9 min (36 atoms, 25 k-points, 5 steps) to 5.3 min (72 atoms, 15 k-points, 7 steps) on 16 vCPUs (AMD EPYC), summing to 16 min.", "Our DFT code, r²SCAN single point, 10 runs: from 49 s (18 atoms, 490 k-points) to 6.4 min (72 atoms, 28 k-points, cell with vacuum) on 16 vCPUs, summing to 24 min.", "Together these used 14 vCPU-hours.", "These runs were for 5 cuts of its faces together."]}}